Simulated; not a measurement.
{"defect": "a vacancy of O", "place": "6.3 Å from the electrode's outer plane at interface 1, in the monoclinic HfO₂", "stack": "monoclinic HfO₂(001) between TaC(001) electrodes", "series": ["A vacancy of O (3-fold in the interior), in a stack of monoclinic HfO₂(001) between TaC(001) electrodes, by its depth"], "model": "The clean cell has 310 atoms and an area of 132 Å², with sides of 11.5 and 11.6 Å. It repeats the electrode and the oxide with no vacuum, so it's a shorted capacitor with two interfaces, whose outer planes of metal are 19.3 Å apart. The electrode is 5 atomic planes of rock-salt TaC(001). It's strained by +1.8% and +0.5% in the plane, to fit the oxide, which has r²SCAN's lattice. The oxide has its exact formula, with no further oxygen for the electrode. From interface 1 to 2, its planes of 10 cations have 13, 17, 20, 20, 20, 18 and 12 O atoms before, between and after them. The electrode has drawn O outwards, so that the oxide's outer layers are rebuilt and have O vacancies of their own. The learned potential PET-MAD annealed its faces from 2200 K, with springs that kept the electrode whole and the layers from mixing. r²SCAN took the lowest of 2 such stacks, tried 14 local disturbances on it (none of the last round lowered it by over 0.06 eV), and relaxed its atoms and period. It is one model, and a real interface has many structures. ", "method": "Plane-wave PAW DFT, with waves that fade out about a cutoff of 510 eV and end at 561, a shifted 2×2×1 k-mesh and 0.2 eV of Gaussian smearing, extrapolated to none. The meta-GGA r²SCAN and the screened hybrid HSE06 each relaxed all the atoms, and the meta-GGA LAK is a single point on r²SCAN's structures. Each functional's last run had a search for lower electronic states, and a free spin unless a note says otherwise. A hybrid gives the oxide the widest gap of these, and is the least suited to the metal. The learned potential PET-MAD relaxed 8 starts at this site. r²SCAN relaxed 2 of the resulting forms and the unrelaxed site, and then the lowest with its ions moved as for a higher and a lower charge. HSE06 began from r²SCAN's lowest, from any near rival of another charge, from the unrelaxed site, and with those moves if a level lay near the Fermi level. Before r²SCAN's lowest form was chosen, another learned potential relaxed 64 distortions of the best so far, which gave no new form to try. The lattice is the clean stack's. Every formation energy includes r²SCAN's step to a 4×4×1 mesh, which is −0.00 eV. The oxide's band edges are its bulk's in the same functional, lined up by the potential at its inner atoms. The cell is neutral, so any charge on the defect comes from the electrodes, whose Fermi level sets it. Every value is for this cell's 7.5 × 10¹³ defects per cm², with no correction to a lone defect. Inside the oxide that density favours smaller charges, lowers a positive defect's levels and raises a negative one's. No value has vibrations or temperature.", "known_errors": "Against 10 measured barriers for electrons, in stacks with stoichiometric interfaces, HSE06 was 1.34 eV off on average (42% of their size), mostly too low. That failed our check, as it did no better between like cases than predicting no change. Against 8 measured barriers for electrons, in stacks with oxidised interfaces, HSE06 was 0.80 eV off on average (25% of their size), mostly too low. That failed our check, as it did no better between like cases than predicting no change. A defect's shift of the barrier had the measured sign in 9 of 9 cases in HSE06, as a median over sites, though 7 of those medians were under 0.1 eV. No formation energy or size of a shift was checked. Where this model's barriers differ from a real gate's, a defect inside the oxide can take another charge there, and its energy differs by about its charge times that. In r²SCAN, doubling the cell's area (at one k-point) lowered the formation energies of charged defects inside the oxide by 0.07 to 0.21 eV in HfO₂ (four cases, averaging 3.5% of their mean size) and by 0.4 to 0.5 eV in SiO₂ (three, 23%). It moved two in amorphous Al₂O₃ by −0.1 and +0.7 eV, the second of which had rebuilt the small cell's glass, and two at an interface by up to 0.06 eV. A harder search, from other random starts, agreed within 0.02 eV in 22 of 23 sampled cases, and lowered one O vacancy in a glass by 1.4 eV (23%). Both used only PET-MAD. Further starts from another learned potential lowered 5 of 50 cases by over 0.1 eV, by a median of 0.4 eV (19%) and up to 4.8, and the method says whether this case had those. No search annealed, so a lower form can still be missed, above all in a glass.", "conventions": "A formation energy exchanges atoms with O₂ molecules. Edges and peaks count from the Fermi level, and the near atoms' places from the defect, with z rising through the oxide from interface 1 to 2. The barrier runs from the Fermi level to the oxide's conduction edge, and HSE06's is for its own relaxed stack. The bands' shift fades towards a far electrode because the two are shorted. A peak is one in the density of Kohn–Sham states on the oxide's atoms near the defect, between −5 and +2.8 eV, and isn't a charge transition level. An orbital of both spins that lay wholly on those atoms would count as two states. The defect's charge state counts from the clean site, and is inferred from the count of electrons, the spin and the electrode's gain of Bader electrons, where those agree. Other charge states are given if they were found within 0.7 eV in r²SCAN, or 0.35 in HSE06. The electrode's gain is a tenth to four fifths of the charge, since the oxide's polarisation offsets part of it, and its outer layer can take part. The energy of moving this site's O atom elsewhere is the vacancy's formation energy plus that of the O in its new place, in a separate cell with r²SCAN's structure, so the two don't interact. A negative scavenging energy means that the electrode's interior would take it. An O that is added at the interface often takes another's site and pushes that one along it or into the oxide, so its energy depends on this model's structure.", "the_site_in_the_clean_stack_in_r²SCAN": [{"atom": "O182", "bonds_angstrom": ["Hf 1.94", "Hf 2.08", "Hf 2.15"], "bader_charge": -1.3}], "formation_energy_eV": {"HSE06": 6.18, "LAK": 6.32, "r²SCAN": 6.43}, "inferred_charge_state": {"HSE06": "0", "LAK": "0", "r²SCAN": "0"}, "scavenging_energies_eV": {"between the electrode's inner atoms": {"HSE06": 7.67, "LAK": 8.0, "r²SCAN": 7.65}, "in a vacancy of C that the electrode already has": {"HSE06": 3.89, "LAK": 3.67, "r²SCAN": 3.61}}, "moving_its_O_to_the_nearer_interface_eV": {"HSE06": 2.57, "LAK": 2.12, "r²SCAN": 2.44}, "agreement_of_the_functionals": {"formation_energy": "the same sign in all, with a spread of 0.25 eV, or 4% of its mean size"}, "relaxed_structure": {"HSE06": {"bonds_angstrom": {"Hf173": {"O152": 2.07, "O163": 2.11, "O167": 2.11, "O193": 2.19, "O188": 2.23, "Hf176": 3.63}, "Hf176": {"O166": 2.0, "O161": 2.03, "O196": 2.12, "O190": 2.17, "O160": 2.26, "O191": 2.32, "Hf173": 3.63}, "Hf202": {"O212": 2.02, "O196": 2.05, "O193": 2.09, "O217": 2.12, "O223": 2.25, "O187": 2.31}}, "distances_across_the_vacancy_angstrom": {"Hf176–Hf202": {"now": 3.33, "clean": 3.35}, "Hf173–Hf202": {"now": 3.32, "clean": 3.37}, "Hf173–Hf176": {"now": 3.63, "clean": 3.77}}, "largest_move_of_a_host_atom_angstrom": {"within 5 Å": 0.1, "beyond": 0.05}, "near_atoms_angstrom": {"Hf173": [-1.56, -0.51, -0.84], "Hf176": [1.92, 0.43, -0.46], "Hf202": [-0.41, 1.12, 1.81], "O193": [-2.22, 0.74, 0.83], "O196": [1.56, 1.46, 1.36], "O212": [0.0, -0.73, 2.5], "O161": [1.76, -1.15, -1.71], "O191": [2.24, -1.47, 0.83], "O166": [1.33, 2.08, -1.43], "O163": [-1.88, 1.37, -1.72], "O152": [-0.83, -2.78], "O167": [-1.09, -2.53, -1.24], "O187": [-0.72, 3.0, 0.49], "Hf206": [0.94, -2.54, 2.18], "O188": [-3.13, -1.59, 0.31], "O197": [-0.81, -3.26, 1.4], "Hf178": [-2.67, 2.63, -0.35], "O190": [3.82, 0.68, 0.56], "O223": [-1.91, 0.68, 3.43], "O160": [3.52, 0.71, -2.03], "O217": [-0.35, 2.75, 3.16]}}, "r²SCAN": {"bonds_angstrom": {"Hf173": {"O152": 2.07, "O163": 2.11, "O167": 2.11, "O193": 2.19, "O188": 2.24, "Hf176": 3.64}, "Hf176": {"O166": 2.0, "O161": 2.03, "O196": 2.12, "O190": 2.17, "O160": 2.26, "O191": 2.32, "Hf173": 3.64}, "Hf202": {"O212": 2.02, "O196": 2.05, "O193": 2.09, "O217": 2.12, "O223": 2.25, "O187": 2.31}}, "distances_across_the_vacancy_angstrom": {"Hf176–Hf202": {"now": 3.34, "clean": 3.36}, "Hf173–Hf202": {"now": 3.32, "clean": 3.37}, "Hf173–Hf176": {"now": 3.64, "clean": 3.78}}, "largest_move_of_a_host_atom_angstrom": {"within 5 Å": 0.09, "beyond": 0.05}}}, "electrons": {"HSE06": {"peaks_that_it_adds_in_that_gap": [{"eV": -1.72, "state": "filled", "states_on_the_near_atoms": 1.8, "mostly_on": ["Hf173", "Hf176", "Hf202"]}], "bader_electrons_gained_by_the_electrode": 0.0, "bader_charges": {"Hf173": 1.93, "Hf176": 2.51, "Hf202": 2.57}, "their_changes_from_the_clean_stack": {"Hf173": -0.8, "Hf176": -0.24, "Hf202": -0.21}, "spin_on_the_near_atoms_muB": 0.0, "shift_of_the_oxide's_bands_eV_by_distance_from_that_interface": {"5 Å": 0.0, "8 Å": 0.0, "11 Å": 0.0, "13 Å": 0.0, "15 Å": 0.0}}, "LAK": {"those_edges_as_the_layer_of_defects_shifts_them_eV": {"valence": -4.15}, "peaks_that_it_adds_in_that_gap": [{"eV": -1.61, "state": "filled", "states_on_the_near_atoms": 1.8, "mostly_on": ["Hf173", "Hf176", "Hf202"]}], "bader_electrons_gained_by_the_electrode": -0.01, "bader_charges": {"Hf173": 1.89, "Hf176": 2.53, "Hf202": 2.59}, "their_changes_from_the_clean_stack": {"Hf173": -0.84, "Hf176": -0.23, "Hf202": -0.2}, "spin_on_the_near_atoms_muB": 0.0, "shift_of_the_oxide's_bands_eV_by_distance_from_that_interface": {"5 Å": 0.0, "8 Å": 0.0, "11 Å": 0.0, "13 Å": -0.01, "15 Å": 0.0}}, "r²SCAN": {"those_edges_as_the_layer_of_defects_shifts_them_eV": {"conduction": 0.6}, "peaks_that_it_adds_in_that_gap": [{"eV": -1.43, "state": "filled", "states_on_the_near_atoms": 1.8, "mostly_on": ["Hf173", "Hf176", "Hf202"]}], "bader_electrons_gained_by_the_electrode": -0.01, "bader_charges": {"Hf173": 1.9, "Hf176": 2.46, "Hf202": 2.52}, "their_changes_from_the_clean_stack": {"Hf173": -0.78, "Hf176": -0.24, "Hf202": -0.21}, "spin_on_the_near_atoms_muB": 0.0, "shift_of_the_oxide's_bands_eV_by_distance_from_that_interface": {"5 Å": 0.0, "8 Å": 0.0, "11 Å": 0.0, "13 Å": -0.01, "15 Å": 0.0}}}, "run_times": ["search of the defect's forms with the learned potential PET-MAD, 5 runs (309 to 311 atoms): 150 to 667 s each on 16 vCPUs (AMD EPYC).", "relaxation with r²SCAN, 19 runs (309 to 311 atoms): 148 to 1,633 s each on 32 vCPUs (AMD EPYC, Intel Xeon).", "single point with r²SCAN, 12 runs (309 to 311 atoms): 493 to 1,803 s each on 32 vCPUs (AMD EPYC, Intel Xeon).", "relaxations with a learned potential, and not DFT, 5 runs (309 to 311 atoms): 8 to 19 s each on one shared H100.", "single point with HSE06, 7 runs (309 to 311 atoms): 279 to 372 s each on one H200.", "relaxation with HSE06, 4 runs (309 to 310 atoms): 54 to 121 s each on one H200.", "single point with LAK, 6 runs (309 to 311 atoms): 1,358 to 2,409 s each on 32 vCPUs (AMD EPYC, Intel Xeon).", "survey of an interstitial's places with the learned potential PET-MAD, 2 runs (311 atoms): 122 to 309 s each on 16 vCPUs (AMD EPYC).", "single point with PBEsol, 5 runs (309 to 311 atoms): 833 to 1,373 s each on 32 vCPUs (AMD EPYC, Intel Xeon)."]}